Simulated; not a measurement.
{"formula": "Cs2UOCl5", "space_group": "I4mm", "property": "band gap", "method": {"name": "HSE06, without phonons or spin–orbit coupling", "program": "dft", "known_error": "We have no test on such magnets, and in our tests on four magnetic dioxides of actinides HSE06 missed the measured gap by 0.3 eV on average."}, "notes": ["Spin–orbit coupling, which is left out, splits a partly filled f shell, and may change this gap markedly.", "Coordinates of k are in the reciprocal axes of the conventional cell.", "The remaining notes are on the crystal's structure and ground state.", "The ground state's moments on uranium are the spins alone, without the orbital moments that spin–orbit coupling brings. The real moments on uranium, and their order, may be quite different, or they may vanish.", "r²SCAN+U can choose the wrong magnetic order, or give one to a crystal that really has none."], "caution": "The crystal's structure or ground state is in some doubt; see the notes after the results.", "values": {"band_gap_eV": 3.71, "gap_type": "direct", "valence_top_at": "zone-boundary point k = (0.5, 0, 0.5)", "conduction_bottom_at": "zone-boundary point k = (0.5, 0, 0.5)", "least_direct_gap_eV": 3.71, "band_gap_with_spin_orbit_eV": null, "sizes_of_the_largest_moments_within_atomic_spheres_μB": {"U": 0.77}}, "structure": {"cell": {"a": 7.586, "c": 10.29}, "sites": [["Cs", "4b", 0, 0.5, 0], ["U", "2a", 0, 0, 0.2399], ["O", "2a", 0, 0, 0.0638], ["Cl", "2a", 0, 0, 0.4916], ["Cl", "8c", 0.2467, 0.2467, 0.2498]], "relaxed_in": "r²SCAN+U (U = 1 eV on uranium)", "starting_structure": "a calculated one from the Alexandria database"}, "ground_state": {"method": "r²SCAN+U", "program": "dft", "energy_above_hull_meV_per_atom": 27, "band_gap_eV": 2.26, "band_gap_with_spin_orbit_eV": 1.9, "magnetic_order": "ferromagnetic", "kind_of_order_is_decided_in_this_method": false}, "notes_on_the_results": {"notes": ["Both edges belong to the majority spin.", "The valence bands are as high at the zone-boundary point k = (0.5, 0.5, 0.5), to within 0.01 eV.", "HSE06 with spin–orbit coupling isn't set up here for magnets. The change that the coupling makes in r²SCAN+U would leave a gap of 3.35 eV, but what it does to this partly filled shell there needn't hold in HSE06.", "The remaining notes are on the crystal's structure and ground state.", "The magnetic order is undecided, since the lowest states are too close to rank with confidence. The spins lie 7.4 Å or more apart and hardly couple, so they would be paramagnetic at all but the lowest temperatures."]}, "run_times": {"this_property": ["HSE06 single point with band energies, 2 runs (9 atoms, 3×3×3 k-mesh, bands at 4 k-points, spin-polarised): 90 s to 1.9 min each on 16 vCPUs.", "PBEsol+U single point, 2 runs (9 atoms, 2×2×2 k-mesh, spin-polarised): 7 to 12 s each on 4 vCPUs (Intel Xeon).", "PBEsol+U search for the lowest filling of the orbitals (9 atoms, 2×2×2 k-mesh, spin-polarised, light settings): 35 s on 4 vCPUs (Intel Xeon).", "Together these used 59 vCPU-minutes."]}}